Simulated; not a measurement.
{"material": "AuGa", "family": "alloyed compounds of solder joints and wire bonds", "design": {"compound": "AuGa", "pad_additive": "none", "pad_percent": 40, "solder_additive": "none", "solder_percent": 10}, "formula": "AuGa", "started_from": "a measured structure of the plain compound (Wyckoff, Crystal Structures, volume 1, 1963; Crystallography Open Database 9008926)", "space_group_of_that_start": "Pnma", "method": "r²SCAN, at 0 K, with the cell and atoms relaxed and without spin–orbit coupling", "check_against_measurements": {"summary": "For plain compounds the change of volume passed its check against diffraction, where differences between two missed by 1.6 percentage points (root mean square, 106 crystals), or 2.1 for those of Fe and Co (19). So did an additive's effect on it in alloys without Fe or Co, missing by 0.8 in 10 series. The heat was compared with calorimetry on 52 crystals, and on 11 additions, whose effects it missed by 3.7 kJ for each mole of atoms, against a bar of 2.5, and the energy above rivals is unchecked.", "properties": {"change of volume": {"bar": "missed, with an error in an additive's effect of 1.01 percentage points in alloys with Fe or Co, the only ones that missed, against a bar of 1 and 1.7 for predicting no change", "least_change_taken_as_resolved": "2.2 percentage points"}, "heat of reaction": {"bar": "missed, with an error in a change of 11 kJ for each mole of atoms, against a bar of 8 and 27 for predicting no change", "least_change_taken_as_resolved": "11.1 kJ/mol of atoms"}}}, "warnings": "The compound is in the lowest of the ordered structures that were tried, which isn't always the one that is known, and it may form only when hot or under pressure. Most measured compounds of Cu, Ni, Fe and Co give out more heat than is calculated, so a positive heat needn't mean that one doesn't form. The rivals are the elements and a list of binary compounds, calculated in the same way, with no solid solutions or ternary compounds. Phonons aren't tested.", "volume_change_on_forming_from_the_solid_elements_percent": -3.5, "heat_of_formation_kJ_per_mole_of_atoms": -21.07, "energy_above_its_rivals_kJ_per_mole_of_atoms": -3.63, "rivals_lowest_mixture_by_shares_of_the_atoms": {"Au2Ga": 0.5, "AuGa2": 0.5}, "largest_move_of_an_atom_on_relaxing_angstrom": 0.15, "largest_strain_of_the_cells_shape_percent": 4.1, "passes_the_test_of_stability": true, "test_of_stability": "On relaxing, no atom moves by over 0.6 Å and the cell's shape strains by at most 12%. The crystal also lies at most 5 kJ for each mole of atoms above its rivals, or, if the compound without additives already lies above its own rivals, at most 5 kJ more than that.", "volume_cubic_angstrom_per_atom": 17.721, "density_g_per_cm3": 12.495, "structure_before_relaxing": {"cell_angstrom": [[6.267, 0.0, 0.0], [0.0, 3.421, 0.0], [0.0, 0.0, 6.397]], "symbols": ["Au", "Au", "Au", "Au", "Ga", "Ga", "Ga", "Ga"], "fractional_positions": [[0.01, 0.25, 0.184], [0.99, 0.75, 0.816], [0.49, 0.75, 0.684], [0.51, 0.25, 0.316], [0.195, 0.25, 0.59], [0.805, 0.75, 0.41], [0.305, 0.75, 0.09], [0.695, 0.25, 0.91]]}, "structure_after_relaxing": {"cell_angstrom": [[6.1822, -0.0, 0.0], [-0.0, 3.6023, 0.0], [0.0, 0.0, 6.3659]], "symbols": ["Au", "Au", "Au", "Au", "Ga", "Ga", "Ga", "Ga"], "fractional_positions": [[0.00477, 0.25, 0.18823], [0.99523, 0.75, 0.81177], [0.49523, 0.75, 0.68823], [0.50477, 0.25, 0.31177], [0.17891, 0.25, 0.57305], [0.82109, 0.75, 0.42695], [0.32109, 0.75, 0.07305], [0.67891, 0.25, 0.92695]]}, "unused_percentage": "Where the design's additive is \"none\", nothing is added, and the percentage beside it has no effect.", "run_times": ["r²SCAN relaxation of the cell, 2 runs (8 atoms): 58 to 296 s each on 16 vCPUs (AMD EPYC, Intel Xeon).", "r²SCAN bands in the DFT code (8 atoms): 24 s on 16 vCPUs (AMD EPYC)."]}